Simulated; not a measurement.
{"formula": "MgPt5As", "space_group": "P4/mmm", "property": "surface energy and work function", "of": {"face": "(1 0 0)", "terminations": ["MgPt2, with Pt3As at 1.97 Å beneath it as cut", "Pt3As, with MgPt2 at 1.97 Å beneath it as cut"]}, "method": {"name": "r²SCAN on a slab", "program": "dft", "known_error": "In our r²SCAN tests, work functions were 0.2 eV too low on average and up to 0.7 (37 faces of 16 crystals), and five elements' mean surface energies within 21% of measurement; compounds' are untested."}, "notes": ["The surface stress is rough: in our test on one face of a metal, it went from 0.8 to 1.9 N/m with the mesh and the thickness.", "The cut breaks 21.3 Pt–Pt (2.79 to 2.80 Å), 14.2 Mg–Pt (2.79 to 2.80 Å) and 7.1 Pt–As (2.52 Å) bonds per nm², for the two new faces together.", "The slab's two sides differ, so its energy and stress are their means, and any pair of numbers is in the order of the terminations.", "The slab is bare and stoichiometric. A learned potential (PET-OMat) chose its cut and starting positions, from which r²SCAN relaxed it, with its middle held. A reconstruction may have been missed, and no other thickness was tried.", "The values leave out spin–orbit coupling."], "structure": {"cell": {"a": 3.948, "c": 7.126}, "sites": [["Mg", "1a", 0, 0, 0], ["Pt", "1c", 0.5, 0.5, 0], ["Pt", "4i", 0, 0.5, 0.2793], ["As", "1d", 0.5, 0.5, 0.5]], "relaxed_in": "r²SCAN", "starting_structure": "a calculated one from the Materials Project", "slab": {"atoms": 28, "thickness_A": 15.8, "surface_cell": {"a": 3.95, "b": 7.13, "gamma": 90.0}}}, "values": {"mean_surface_energy_J_per_m2": 1.9, "work_function_eV": [4.59, 5.23], "mean_tensile_surface_stress_averaged_over_directions_N_per_m": 2.2, "outer_atoms_move_out_from_slab_middle_A": [{"Mg": -0.03, "Pt": -0.06}, {"Pt": -0.09, "As": 0.08}]}, "ground_state": {"method": "r²SCAN", "program": "dft", "energy_above_hull_meV_per_atom": 0, "magnetic_order": "none"}, "notes_on_the_results": {"notes": ["Another cut of this face gives 1.94 J/m²."]}, "run_times": {"this_property": ["The learned potential PET-OMat, first guess at the structure, which DFT may not use (7 atoms): 9 s on 4 vCPUs (AMD EPYC).", "The learned potential PET-OMat, screening and relaxations of candidate slabs, 3 runs (at most 112 atoms): from 33 s (1 face) to 3.3 min (13 faces) on 16 vCPUs, summing to 5.0 min.", "r²SCAN relaxation in a fixed cell, 5 runs (cell with vacuum): from 28 s (28 atoms, 49 k-points, 5 steps) to 88 s (56 atoms, 30 k-points, 4 steps) on 16 vCPUs (AMD EPYC), summing to 5.7 min.", "r²SCAN single point, 8 runs: from 16 s (14 atoms, 10×10×10 k-mesh) to 2.0 min (56 atoms, 49 k-points, cell with vacuum) on 16 vCPUs (AMD EPYC), summing to 8.8 min.", "r²SCAN single point, 2 runs (7 atoms): 55 s (1,904 k-points) and 79 s (1,862 k-points) on 4 vCPUs (AMD EPYC).", "Together these used 5.3 vCPU-hours.", "These runs were for 5 cuts of its faces together."]}}